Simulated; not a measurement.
{"material": "amorphous MgAl₂O₄", "defect": "electrons trapped by the film itself, singly and as a closed-shell pair", "method": "These results are calculated by density functional theory, in the hybrid HSE06 unless a key names another functional. The film is modelled by 6 periodic cells, with no surface, which were chosen from 8 for a low energy and a wide gap. First the learned potential PET-MAD-S 1.6 quenched them from the melt at about 60 K/ps, with springs to keep hot anions from pairing. r²SCAN then aged each by keeping whichever of over 100 local disturbances lowered it, and r²SCAN+rVV10 relaxed it to zero stress. Plain r²SCAN then relaxed its atoms once more. Each site is one cell, with the deepest trap that was found in it at each charge. A pair can lie elsewhere than a single carrier, or switch several bonds, so U needn't be one trap's. Our plane-wave PAW DFT code relaxed each charge at fixed volume and spin, first in r²SCAN (500 eV) from distorted starts and from the neighbouring charges' structures, and then in HSE06 (450 eV) from the best of those, at the k-point (¼, ¼, ¼), with Γ too for the band edges. Spin–orbit coupling and zero-point motion are left out. Charged cells have Kumagai and Oba's correction, and vertical levels that of Gake et al., both in our own code, with the film's dielectric constants from perturbation theory in r²SCAN, at Γ in one to three of its cells.", "known_error": "In our tests, mostly on vacancies, H and main-group guests in oxides and nitrides, a site's thermodynamic level in HSE06 moved by 0.05 eV in VASP at the same structures (root mean square), by 0.2 in a cell four times as large, and by 0.2 with 60% more starts, which moved a mean of six sites by 0.1. Most hardly moved, and a few by 1 eV or more. Those starts moved HSE06's vertical levels by 0.4 eV, and formation energies in both HSE06 and r²SCAN by 0.2, apart from two sites in Si₃N₄. Where we compared them, HSE06's gaps of such cells lay from about 1.5 eV under measured ones (SiO₂ and AlN) to about 1 over (Nb₂O₅), so whether a level near an edge is in a real film's gap isn't settled.", "check_against_measurements": "In HSE06, eleven vertical levels in amorphous oxides were 0.9 eV from measured absorption, photoemission and detrapping energies (root mean square), which misses our bar of 0.6, though an absorption also has the attraction that these leave out. The error in a change was 1.2 eV, against 2.1 for predicting none. HSE06's thermodynamic levels in two silicate glasses failed against redox potentials in melts: under 80% of pairs were in order, and changes were worse than predicting none. A melt compensates each charge and these cells don't, and the errors follow the defect's charge, by about 1 eV for each unit.", "definitions": "A level is the Fermi level at which two relaxed charges are equal in energy, whatever barrier lies between them. A vertical level keeps the atoms of its first charge, and has no attraction between electron and hole. Each method's edges are its own highest filled and lowest empty levels of the same cell with nothing added. They can be tail states, and they and the film's own traps can lie on the miscoordinated atoms that a fast quench leaves. U is the level at which a charge gains an electron less that at which it loses one. A carrier counts as spread if under about half of it lies in a sphere of 15 atoms' volume. So small a cell can't hold a shallow, hydrogen-like state. A state with no unpaired electron is spin-restricted. Each method has its own state of each charge, which is the lowest that it found, except that one with a spread carrier has to be 0.7 eV lower to count. Charges that weren't tried can be lower, as the film itself can trap further carriers. A bond is any contact within 0.45 Å of the covalent radii's sum that no third atom bridges at over 80°. An atom's spin or share is that in its Voronoi cell.", "charges_tried": ["0", "−1", "−2"], "site": "5 of 6", "the_host_cells_atoms_by_number_of_bonds_in_r2scan": {"Al": {"4": 20, "5": 8, "6": 2}, "Mg": {"4": 2, "5": 10, "6": 3}, "O": {"2": 1, "3": 31, "4": 27, "5": 1}}, "structure_before_relaxing_made_from_the_r2scan_host": {"lattice_angstrom": [[10.273, 0.013, -0.194], [0.013, 10.474, -0.125], [-0.193, -0.126, 10.671]], "positions_angstrom": {"Al1": [0.0, 4.63, 5.77], "Al2": [-0.74, 8.29, 9.81], "Al3": [2.14, 2.19, 1.51], "Al4": [6.26, 0.18, 3.02], "Al5": [10.37, 5.87, 7.88], "Al6": [6.32, 7.61, 3.11], "Al7": [8.72, 0.2, 7.76], "Al8": [4.37, 4.16, 2.86], "Al9": [6.76, 8.3, 8.39], "Al10": [1.55, 3.83, 8.98], "Al11": [5.76, 2.62, 5.35], "Al12": [2.84, 1.79, 7.32], "Al13": [0.47, 4.34, 3.22], "Al14": [10.03, 9.59, 5.13], "Al15": [5.67, 7.75, 0.19], "Al16": [7.42, 4.69, 3.81], "Al17": [0.39, 2.0, 6.72], "Al18": [4.22, 7.07, 7.0], "Al19": [1.99, 5.23, 0.73], "Al20": [8.89, 7.08, 4.88], "Al21": [1.87, 9.85, 3.3], "Al22": [3.37, 7.09, 2.07], "Al23": [8.21, 9.26, 1.19], "Al24": [4.04, 2.25, 9.88], "Al25": [7.39, 5.6, 9.56], "Al26": [3.21, 9.49, 5.88], "Al27": [6.65, 3.67, 0.79], "Al28": [2.37, 7.4, 9.91], "Al29": [8.36, 1.2, 10.35], "Al30": [5.61, 0.79, 7.33], "Mg31": [6.28, 5.41, 6.61], "Mg32": [3.41, 10.07, 0.82], "Mg33": [1.05, 0.64, 9.88], "Mg34": [7.96, 3.09, 7.39], "Mg35": [3.9, 9.6, 8.66], "Mg36": [5.98, 0.21, 10.63], "Mg37": [9.9, 3.89, 0.16], "Mg38": [1.71, 7.2, 4.77], "Mg39": [6.58, 9.02, 5.76], "Mg40": [1.33, 8.95, 7.93], "Mg41": [2.93, 4.34, 5.94], "Mg42": [3.59, 1.8, 4.21], "Mg43": [4.37, 4.91, 9.1], "Mg44": [9.98, 1.05, 2.37], "Mg45": [0.39, 7.25, 2.09], "O46": [5.7, 1.5, 4.0], "O47": [10.15, 7.26, 3.76], "O48": [1.33, 4.84, 7.26], "O49": [9.46, 6.09, 6.3], "O50": [1.82, 7.02, 0.8], "O51": [4.99, 0.96, 9.04], "O52": [2.54, 5.44, 9.72], "O53": [7.84, 9.97, 10.31], "O54": [6.24, 9.16, 3.88], "O55": [4.87, 9.74, 6.64], "O56": [8.09, 7.31, 9.12], "O57": [8.47, 1.66, 8.68], "O58": [9.7, 8.46, 0.71], "O59": [0.56, 7.33, 8.94], "O60": [0.38, 5.21, 1.72], "O61": [7.21, 9.8, 7.57], "O62": [4.3, 3.75, 4.61], "O63": [-0.16, 4.63, 9.3], "O64": [9.19, 4.47, 3.9], "O65": [2.23, 8.13, 3.03], "O66": [3.18, 5.26, 2.06], "O67": [3.04, 1.4, 0.02], "O68": [9.75, 0.51, 6.35], "O69": [9.53, 3.25, 6.27], "O70": [-0.35, 9.75, 8.82], "O71": [7.2, 2.04, 0.5], "O72": [3.58, 2.65, 2.39], "O73": [1.2, 8.77, 5.97], "O74": [5.58, 8.85, 9.58], "O75": [4.86, 6.79, 2.92], "O76": [3.26, 3.12, 8.54], "O77": [2.59, 0.02, 7.49], "O78": [5.27, 10.39, 1.46], "O79": [1.7, 3.54, 0.2], "O80": [7.38, 6.5, 4.08], "O81": [0.81, 2.7, 2.74], "O82": [6.86, 1.73, 6.55], "O83": [6.26, 4.2, 2.49], "O84": [1.39, 5.01, 4.65], "O85": [1.92, 0.38, 2.01], "O86": [6.06, 7.38, 7.02], "O87": [0.24, 10.21, 3.8], "O88": [3.47, 7.71, 5.59], "O89": [10.11, 1.62, 0.37], "O90": [4.01, 7.94, 0.6], "O91": [4.95, 3.56, 10.54], "O92": [1.08, 2.06, 8.36], "O93": [7.18, 4.68, 8.12], "O94": [6.96, 7.98, 1.43], "O95": [2.16, 9.3, 9.86], "O96": [4.42, 1.91, 6.47], "O97": [6.82, 4.07, 5.32], "O98": [4.34, 5.33, 7.08], "O99": [3.04, -0.04, 4.55], "O100": [5.75, 6.18, 9.93], "O101": [3.27, 7.72, 8.31], "O102": [1.92, 2.39, 5.91], "O103": [8.03, 0.1, 2.45], "O104": [8.56, 8.67, 5.49], "O105": [8.01, 4.65, 0.22]}}, "gap_in_hse06_ev": 5.15, "gap_in_r2scan_ev": 4.05, "levels": [{"charges": "0/−1", "above_valence_edge_in_hse06_ev": 5.35, "below_conduction_edge_in_hse06_ev": -0.2, "above_valence_edge_in_r2scan_ev": 4.42, "notes_on_hse06": ["Here it lies above the conduction edge, so charge −1 is at best metastable."]}, {"charges": "−1/−2", "above_valence_edge_in_hse06_ev": 4.97, "below_conduction_edge_in_hse06_ev": 0.18, "above_valence_edge_in_r2scan_ev": 4.12, "notes_on_hse06": ["Here neither charge is the lowest anywhere in the gap."]}, {"charges": "0/−2", "above_valence_edge_in_hse06_ev": 5.16, "below_conduction_edge_in_hse06_ev": -0.01, "above_valence_edge_in_r2scan_ev": 4.27, "notes_on_hse06": ["Here it lies above the conduction edge, so charge −2 is at best metastable."]}], "vertical_levels": [{"from_charge": "−1", "to_charge": "0", "above_valence_edge_in_hse06_ev": 3.6, "below_conduction_edge_in_hse06_ev": 1.55}, {"from_charge": "−1", "to_charge": "−2", "above_valence_edge_in_hse06_ev": 6.29, "below_conduction_edge_in_hse06_ev": -1.14, "notes_on_hse06": ["Here it lies within the conduction band."]}, {"from_charge": "−2", "to_charge": "−1", "above_valence_edge_in_hse06_ev": 3.08, "below_conduction_edge_in_hse06_ev": 2.07}], "u_by_charge_in_hse06_ev": {"−1": -0.38}, "states_in_hse06": [{"charge": "0", "unpaired_electrons": 0, "lowest_of_the_charges_tried_at_fermi_levels": "throughout the gap", "unpaired_electrons_tried_in_either_method": [0], "starts": {"HSE06": 1, "r²SCAN": 2}, "largest_force_ev_per_angstrom": 0.022}, {"charge": "−1", "unpaired_electrons": 1, "carriers": "bound", "correction_included_in_hse06_ev": 0.19, "atoms_with_most_spin": [{"atom": "Al16", "spin": 0.3, "bonds": "O at 1.77, O at 1.85, O at 1.89, O at 1.91 Å"}, {"atom": "Mg44", "spin": 0.13, "bonds": "O at 2.01, O at 2.03, O at 2.12, O at 2.15 Å"}], "unpaired_electrons_tried_in_either_method": [1], "starts": {"HSE06": 6, "r²SCAN": 11}, "largest_force_ev_per_angstrom": 0.02, "relaxed_positions_of_atoms_that_moved_over_0.15_angstrom": {"Al16": [7.52, 4.55, 3.69], "Mg44": [9.76, 1.24, 2.49], "O64": [9.31, 4.72, 4.1]}}, {"charge": "−2", "unpaired_electrons": 0, "carriers": "bound", "correction_included_in_hse06_ev": 0.75, "shortest_new_or_shortened_unbridged_contacts_between_the_films_cations": ["Al16–Mg44 at 3.02 Å"], "trapped_pairs": [{"what": "a pair of electrons", "mainly_on": [{"atom": "Al16", "share": 0.4, "bonds": "O at 1.81, O at 1.87, O at 2.03, Mg at 3.02 Å"}, {"atom": "Mg44", "share": 0.19, "bonds": "O at 2.09, O at 2.10, O at 2.11, O at 2.37, Al at 3.02 Å"}]}], "unpaired_electrons_tried_in_either_method": [0], "starts": {"HSE06": 1, "r²SCAN": 21}, "largest_force_ev_per_angstrom": 0.011, "relaxed_positions_of_atoms_that_moved_over_0.15_angstrom": {"Al16": [7.79, 3.69, 3.62], "Mg31": [6.39, 5.48, 6.23], "Mg44": [9.53, 1.43, 2.64], "O47": [10.08, 7.41, 3.79], "O49": [9.56, 6.19, 6.38], "O64": [9.29, 4.72, 4.07], "O71": [7.17, 1.97, 0.36], "O80": [7.18, 6.72, 4.54], "O93": [7.18, 4.75, 7.92], "O97": [6.91, 3.87, 5.19], "O105": [7.99, 4.61, 0.07]}}]}